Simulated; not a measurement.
{"formula": "Sr2In2Bi2P", "space_group": "C2/m", "property": "Bader charges", "method": {"name": "r²SCAN+rVV10, with Bader's analysis of the density", "program": "our DFT code", "known_error": "In our tests on over 100 crystals, our DFT code's and VASP's mean charges of an element differed by 0.01 e in the median, and by about 0.3 e at most, in perchlorates, where our DFT code's match a calculation with all the electrons."}, "notes": ["A Bader charge is not an oxidation state: in a salt it's usually smaller, and in an alloy it also counts how the atoms share the space.", "Our own script averages the atoms' charges, and gives any maximum of the density on a bond between two like atoms of a non-metal or metalloid to those atoms.", "Electrons between the atoms, as in an electride, count as an atom's unless the density has a maximum there.", "The values leave out spin–orbit coupling."], "values": {"mean_charges_e": {"Sr": 1.4, "In": 0.16, "Bi": -0.76, "P": -1.59}, "mean_basin_volumes_Å3": {"Sr": 21.5, "In": 26.5, "Bi": 42.5, "P": 33.0}}, "structure": {"cell": {"a": 12.749, "b": 4.268, "c": 8.467, "beta": 111.81}, "sites": [["Sr", "4i", 0.4901, 0, 0.7428], ["In", "4i", 0.2177, 0, 0.1033], ["Bi", "4i", 0.2014, 0, 0.6062], ["P", "2a", 0, 0, 0]], "relaxed_in": "r²SCAN+rVV10", "starting_structure": "a calculated one from the Alexandria database"}, "ground_state": {"method": "r²SCAN+rVV10", "program": "our DFT code", "energy_above_hull_meV_per_atom": 85, "magnetic_order": "none"}, "run_times": {"this_property": ["Our DFT code, r²SCAN+rVV10 single point with Bader charges (7 atoms, 450 k-points): 15 s on 16 vCPUs (AMD EPYC)."]}}